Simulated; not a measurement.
{"material": "TiN on ZnO(10-10)", "family": "contacts to zinc oxide and gallium oxide", "design": {"semiconductor": "ZnO", "face": "(10-10)", "contact": "TiN"}, "name": "TiN on ZnO(10-10)", "semiconductor": "ZnO", "semiconductor_face": "(10-10)", "contact": "TiN", "contact_structure": "rock salt", "contact_space_group": "Fm-3m", "spin": "none, so any magnetic order is left out", "terminating_element": null, "segregated_element": null, "method": "Periodic cells of alternating semiconductor and contact, each with two interfaces and its own orientation of the contact, which takes the strain. The learned potential PET-MAD chose each cell's endings and arrangement. Our DFT code then relaxed all but the semiconductor's middle in r²SCAN (PAW, 480 eV). A barrier joins r²SCAN's Fermi level to the bulk's HSE06 band edges through the electrostatic potential in that middle, with spin–orbit coupling in the valence edge. It and the interface energy are means of the cell's two interfaces. The interface energy is against the bulk semiconductor and the strained contact, whose strain energy is the learned potential's, at the chemical potentials given, which are in the middle of any range that is left free, and against the pure element for any added atoms. That with no reservoir has each cell at the potentials that favour it least, of those that the two crystals allow. A relaxation has settled once its forces are under 0.12 eV/Å and the next step promises under 0.03 eV, or once they are under 0.35 eV/Å and two steps have gained under 0.03 eV.", "check_against_measurements": {"summary": "This method failed its comparison with measurements on such contacts. Against published electron barriers of 28 contacts on ZnO and β-Ga₂O₃, it was 0.57 eV off (root mean square), and 0.28 eV too low on average. The difference between two contacts was 0.75 eV off, which is worse than the 0.25 eV of predicting none, as it makes barriers vary with the metal far more than measured ones do. Compounds and interface energies are unchecked. That comparison came before the search was made to favour stoichiometric faces, and a rerun of most of its cases was still worse than predicting none. The calculated gaps of ZnO and β-Ga₂O₃ are only 2.50 and 4.19 eV, against a measured 3.35 (as quoted in Allen's thesis, University of Canterbury, 2008) and 4.88 (as quoted by Mock et al., Physical Review B 96, 245205, 2017), so hole barriers are probably too low. So these values are this method's, and aren't known to be a real contact's.", "properties": {}}, "notes": ["every interface is clean and at 0 K; the search lets the outer 3 to 4 Å of each crystal mix, which for a reactive metal can take up most or all of the contact, as that may be only 11 Å thick", "the search is short and can miss the lowest arrangement, and the barriers have no image lowering or band bending", "the k-mesh is shifted to leave out the zone's centre, so states at a band's very edge aren't sampled; a negative barrier means that the Fermi level lies in the band, and its size is rough", "VASP supplied the band edges' small steps from the k-mesh to the true extrema, and the spin–orbit shift", "in choosing the cells, any more or less O than a stoichiometric face has was priced at whichever end of the semiconductor's range of chemical potentials favours it least"], "caution": "Some of these results are doubtful; see the notes after them.", "electron_barrier_eV": -0.19, "hole_barrier_eV": 2.69, "hse06_band_gap_eV": 2.5, "interface_energy_J_per_m2": -0.11, "interface_energy_with_no_reservoir_J_per_m2": 2.23, "values_are": "means over the cells", "cells_without_a_result": 0, "barrier_standard_error_eV": 0.23, "barrier_standard_error_is": "from the difference between a cell's two interfaces", "chemical_potentials_against_the_elements_eV": {"Zn": -1.64, "O": -1.64, "Ti": -1.95, "N": -1.95}, "cells": [{"contact_face": "(311)", "contact_strains_percent": [-3.2, -5.8], "area_angstrom2": 67.7, "formula": "N45O64Ti50Zn59", "electron_barrier_eV": -0.14, "hole_barrier_eV": 2.64, "interface_energy_J_per_m2": -0.36, "rough_electron_barriers_at_the_semiconductors_upper_and_lower_faces_from_the_field_in_its_middle_eV": [-0.56, 0.27], "k_mesh": [4, 4, 1], "largest_force_eV_per_angstrom": 0.09, "relaxation_settled": true, "thickest_mixed_layer_angstrom": 0.0, "contact_atoms": 95, "contact_atoms_over_3.6_angstrom_from_the_semiconductors": 48, "structure_from_the_learned_potential": {"lattice_angstrom": [[-6.478, 0.0, 0.0], [-3.239, -10.451, 0.0], [1.648, -3.812, 34.928]], "species": ["N", "N", "N", "N", "N", "Ti", "Ti", "Ti", "Ti", "Ti", "N", "N", "N", "N", "N", "Ti", "Ti", "Ti", "Ti", "Ti", "N", "N", "N", "N", "N", "Ti", "Ti", "Ti", "Ti", "O", "Ti", "O", "O", "O", "O", "Zn", "O", "Zn", "O", "Zn", "O", "Zn", "Zn", "Zn", "O", "Zn", "Zn", "Zn", "Zn", "O", "O", "O", "O", "O", "O", "O", "Zn", "Zn", "Zn", "Zn", "Zn", "O", "Zn", "O", "Zn", "O", "Zn", "O", "Zn", "O", "Zn", "O", "Zn", "O", "Zn", "O", "Zn", "O", "Zn", "O", "Zn", "O", "Zn", "O", "Zn", "O", "Zn", "O", "Zn", "O", "Zn", "O", "Zn", "O", "Zn", "O", "Zn", "O", "Zn", "O", "Zn", "O", "Zn", "O", "Zn", "O", "Zn", "O", "Zn", "O", "Zn", "O", "Zn", "O", "Zn", "O", "Zn", "O", "Zn", "O", "Zn", "O", "Zn", "O", "Zn", "Zn", "Zn", "Zn", "O", "O", "O", "O", "O", "O", "Zn", "Zn", "Zn", "O", "Zn", "O", "Zn", "Zn", "O", "O", "O", "Zn", "Zn", "O", "Zn", "O", "O", "O", "O", "Ti", "Ti", "Ti", "Ti", "Ti", "N", "N", "N", "N", "N", "Ti", "Ti", "Ti", "Ti", "Ti", "N", "N", "N", "N", "N", "Ti", "Ti", "Ti", "Ti", "Ti", "N", "N", "N", "N", "N", "Ti", "Ti", "Ti", "Ti", "Ti", "N", "N", "N", "N", "N", "Ti", "Ti", "Ti", "Ti", "Ti", "N", "N", "N", "N", "N", "Ti", "Ti", "Ti", "Ti", "Ti", "N", "N", "N", "N", "N", "Ti", "Ti", "Ti", "Ti", "Ti"], "cartesian_positions_angstrom": [[-2.63, -4.706, -14.929], [-4.564, -2.613, -14.925], [-6.514, -0.513, -14.914], [-7.161, -6.789, -14.891], [-5.215, -8.875, -14.877], [-6.515, -2.433, -14.295], [-4.58, -4.551, -14.276], [-2.661, -6.62, -14.261], [-1.999, -0.342, -14.256], [-7.173, -8.713, -14.25], [-1.983, -2.256, -13.593], [-4.586, -6.448, -13.602], [-3.924, -0.162, -13.587], [-6.515, -4.347, -13.575], [-9.116, -8.513, -13.554], [-2.039, -4.202, -12.968], [-5.878, 0.005, -12.956], [-3.956, -2.07, -12.962], [-6.5, -6.273, -12.932], [-4.608, -8.337, -12.862], [-5.858, -1.878, -12.338], [-2.038, -6.052, -12.293], [-3.931, -4.014, -12.292], [-6.52, -8.195, -12.237], [-4.591, -10.238, -12.202], [-1.312, -1.733, -11.762], [-5.831, -3.752, -11.75], [-8.4, -7.877, -11.636], [-6.38, -9.999, -11.209], [-8.344, -9.857, -11.171], [-3.799, -5.671, -11.141], [-1.286, -3.615, -11.142], [-5.744, -5.647, -11.108], [-3.192, -1.519, -11.071], [-3.883, -7.64, -11.048], [-6.482, -0.216, -9.886], [-8.036, -7.221, -9.862], [-7.632, -5.052, -9.641], [-3.272, -4.887, -9.549], [-3.867, -2.744, -9.542], [-6.086, -9.638, -9.442], [-6.296, -2.715, -9.146], [-6.401, -7.784, -9.09], [-3.063, -8.333, -9.001], [-3.286, -2.044, -7.732], [-3.176, -0.063, -7.582], [-6.516, -5.079, -7.537], [-3.285, -5.281, -7.502], [-6.457, 0.032, -7.445], [-3.229, -7.234, -7.404], [-6.385, -7.123, -7.334], [-6.519, -1.952, -7.345], [-7.999, -9.829, -6.591], [-4.871, -4.577, -6.583], [-4.871, -9.858, -6.542], [-1.72, -4.596, -6.521], [-1.723, -2.626, -6.572], [-4.827, -2.598, -6.533], [-8.035, -7.829, -6.483], [-4.818, -7.879, -6.432], [-1.625, -5.212, -4.651], [-8.094, -7.198, -4.656], [-4.857, -5.198, -4.675], [-4.852, -7.177, -4.633], [-8.087, -10.435, -4.674], [-4.849, -1.967, -4.693], [-4.864, -10.473, -4.644], [-1.636, -1.993, -4.708], [-3.239, -7.831, -3.74], [-3.239, -9.811, -3.74], [-6.478, -7.831, -3.74], [-6.478, -9.811, -3.74], [-6.478, -2.605, -3.74], [-6.478, -4.585, -3.74], [-3.239, -2.605, -3.74], [-3.239, -4.585, -3.74], [-6.478, -5.218, -1.87], [-6.478, -7.198, -1.87], [-3.239, -5.218, -1.87], [-3.239, -7.198, -1.87], [-6.478, -10.444, -1.87], [-3.239, -1.973, -1.87], [-3.239, -10.444, -1.87], [-6.478, -1.973, -1.87], [-8.097, -7.831, -0.935], [-8.097, -9.811, -0.935], [-4.858, -7.831, -0.935], [-4.858, -9.811, -0.935], [-4.858, -2.605, -0.935], [-4.858, -4.585, -0.935], [-1.619, -2.605, -0.935], [-1.619, -4.585, -0.935], [-4.858, -5.218, 0.935], [-4.858, -7.198, 0.935], [-1.619, -5.218, 0.935], [-8.097, -7.198, 0.935], [-4.858, -10.444, 0.935], [-1.619, -1.973, 0.935], [-8.097, -10.444, 0.935], [-4.858, -1.973, 0.935], [-6.478, -7.831, 1.87], [-6.478, -9.811, 1.87], [-3.239, -7.831, 1.87], [-3.239, -9.811, 1.87], [-3.239, -2.605, 1.87], [-3.239, -4.585, 1.87], [-6.478, -2.605, 1.87], [-6.478, -4.585, 1.87], [-3.239, -5.218, 3.74], [-3.239, -7.198, 3.74], [-6.478, -5.218, 3.74], [-6.478, -7.198, 3.74], [-3.239, -10.444, 3.74], [-6.478, -1.973, 3.74], [-6.478, -10.444, 3.74], [-3.239, -1.973, 3.74], [-4.865, -7.861, 4.604], [-4.873, -9.829, 4.699], [-8.089, -7.82, 4.648], [-8.073, -9.796, 4.682], [-1.624, -2.609, 4.674], [-1.631, -4.597, 4.7], [-4.856, -2.591, 4.658], [-4.856, -4.568, 4.622], [-4.842, -5.229, 6.42], [-4.691, -0.053, 6.497], [-1.72, -0.052, 6.529], [-1.69, -5.182, 6.565], [-4.799, -2.015, 6.566], [-4.871, -7.216, 6.518], [-1.693, -2.027, 6.612], [-8.08, -7.184, 6.601], [-3.181, -9.864, 7.182], [-6.445, -4.472, 7.294], [-3.253, -7.962, 7.198], [-6.459, -7.827, 7.441], [-6.464, -2.489, 7.562], [-3.341, -4.789, 7.558], [-3.27, -2.754, 7.564], [-6.466, -9.791, 7.664], [-6.472, -0.322, 8.872], [-6.357, -5.342, 8.939], [-6.098, -7.228, 9.415], [-3.474, -2.889, 9.515], [-4.186, -9.263, 9.611], [-3.447, -5.015, 9.546], [-6.197, -9.471, 9.618], [-1.532, -4.897, 9.76], [-6.844, -2.281, 10.135], [-5.449, -4.804, 10.82], [-3.604, -6.764, 10.891], [-2.945, -0.536, 10.922], [-8.044, -8.995, 10.875], [-5.589, -6.785, 11.18], [-3.033, -2.494, 11.2], [-3.534, -8.761, 11.234], [-7.46, -4.596, 11.468], [-4.836, -0.358, 11.671], [-5.415, -8.514, 12.084], [-4.808, -2.272, 12.092], [-0.272, -0.152, 12.106], [-2.858, -4.306, 12.129], [-7.366, -6.437, 12.132], [-4.772, -4.154, 12.757], [-5.395, -10.417, 12.77], [-2.85, -6.238, 12.762], [-7.365, -8.306, 12.774], [-6.742, -2.058, 12.848], [-2.856, -8.159, 13.374], [-4.804, -6.072, 13.388], [-2.221, -1.882, 13.41], [-7.391, -10.25, 13.419], [-6.737, -3.985, 13.426], [-4.783, -7.96, 14.084], [-2.202, -3.782, 14.099], [-6.732, -5.886, 14.098], [-4.145, -1.714, 14.11], [-9.345, -10.054, 14.116], [-4.163, -3.632, 14.733], [-2.219, -5.715, 14.727], [-4.811, -9.89, 14.738], [-6.745, -7.805, 14.732], [-6.1, -1.532, 14.77], [-8.705, -7.636, 15.37], [-1.579, -1.358, 15.399], [-4.166, -5.545, 15.391], [-6.77, -9.732, 15.362], [-6.119, -3.459, 15.382], [-1.576, -3.272, 16.085], [-4.165, -7.457, 16.07], [-3.522, -1.183, 16.084], [-6.108, -5.362, 16.08], [-8.699, -9.542, 16.08], [-8.076, -5.203, 16.688], [-4.184, -9.381, 16.695], [-3.537, -3.111, 16.703], [-6.128, -7.293, 16.682], [-5.484, -1.016, 16.713], [-0.955, -0.845, 17.376], [-3.54, -5.024, 17.373], [-6.132, -9.203, 17.376], [-5.484, -2.932, 17.386], [-8.071, -7.115, 17.377], [-0.955, -2.751, 18.075], [-3.545, -6.938, 18.047], [-2.892, -0.663, 18.078], [-5.483, -4.842, 18.064], [-8.083, -9.029, 18.057], [-3.564, -8.867, 18.672], [-2.916, -2.591, 18.686], [-5.505, -6.776, 18.666], [-4.86, -0.504, 18.683], [-7.445, -4.68, 18.682], [-0.334, -0.331, 19.358], [-2.916, -4.502, 19.356], [-5.495, -8.68, 19.39], [-4.854, -2.402, 19.398], [-7.436, -6.582, 19.388]]}, "structure_relaxed_in_r2scan": {"lattice_angstrom": [[-6.478, 0.0, 0.0], [-3.239, -10.451, 0.0], [1.68, -3.715, 34.916]], "species": ["N", "N", "N", "N", "N", "Ti", "Ti", "Ti", "Ti", "Ti", "N", "N", "N", "N", "N", "Ti", "Ti", "Ti", "Ti", "Ti", "N", "N", "N", "N", "N", "Ti", "Ti", "Ti", "Ti", "O", "Ti", "O", "O", "O", "O", "Zn", "O", "Zn", "O", "Zn", "O", "Zn", "Zn", "Zn", "O", "Zn", "Zn", "Zn", "Zn", "O", "O", "O", "O", "O", "O", "O", "Zn", "Zn", "Zn", "Zn", "Zn", "O", "Zn", "O", "Zn", "O", "Zn", "O", "Zn", "O", "Zn", "O", "Zn", "O", "Zn", "O", "Zn", "O", "Zn", "O", "Zn", "O", "Zn", "O", "Zn", "O", "Zn", "O", "Zn", "O", "Zn", "O", "Zn", "O", "Zn", "O", "Zn", "O", "Zn", "O", "Zn", "O", "Zn", "O", "Zn", "O", "Zn", "O", "Zn", "O", "Zn", "O", "Zn", "O", "Zn", "O", "Zn", "O", "Zn", "O", "Zn", "O", "Zn", "O", "Zn", "Zn", "Zn", "Zn", "O", "O", "O", "O", "O", "O", "Zn", "Zn", "Zn", "O", "Zn", "O", "Zn", "Zn", "O", "O", "O", "Zn", "Zn", "O", "Zn", "O", "O", "O", "O", "Ti", "Ti", "Ti", "Ti", "Ti", "N", "N", "N", "N", "N", "Ti", "Ti", "Ti", "Ti", "Ti", "N", "N", "N", "N", "N", "Ti", "Ti", "Ti", "Ti", "Ti", "N", "N", "N", "N", "N", "Ti", "Ti", "Ti", "Ti", "Ti", "N", "N", "N", "N", "N", "Ti", "Ti", "Ti", "Ti", "Ti", "N", "N", "N", "N", "N", "Ti", "Ti", "Ti", "Ti", "Ti", "N", "N", "N", "N", "N", "Ti", "Ti", "Ti", "Ti", "Ti"], "cartesian_positions_angstrom": [[-2.634, -4.741, -14.938], [-4.582, -2.652, -14.923], [-6.531, -0.558, -14.91], [-7.179, -6.836, -14.889], [-5.227, -8.917, -14.896], [-6.532, -2.471, -14.285], [-4.591, -4.593, -14.303], [-2.693, -6.663, -14.284], [-2.031, -0.383, -14.256], [-7.188, -8.757, -14.267], [-1.986, -2.286, -13.6], [-4.597, -6.481, -13.63], [-3.941, -0.194, -13.614], [-6.524, -4.376, -13.588], [-9.119, -8.545, -13.562], [-2.066, -4.238, -12.994], [-5.875, -0.041, -12.985], [-3.961, -2.086, -12.977], [-6.502, -6.3, -12.953], [-4.625, -8.378, -12.901], [-5.885, -1.912, -12.342], [-2.037, -6.086, -12.336], [-3.94, -4.038, -12.321], [-6.529, -8.224, -12.253], [-4.611, -10.271, -12.254], [-1.322, -1.737, -11.709], [-5.818, -3.788, -11.78], [-8.404, -7.905, -11.648], [-6.389, -9.97, -11.205], [-8.362, -9.888, -11.188], [-3.808, -5.717, -11.176], [-1.275, -3.648, -11.182], [-5.75, -5.678, -11.122], [-3.206, -1.495, -11.096], [-3.885, -7.677, -11.083], [-6.513, -0.227, -9.908], [-8.047, -7.261, -9.877], [-7.691, -5.012, -9.65], [-3.296, -5.003, -9.582], [-3.956, -2.644, -9.518], [-6.096, -9.569, -9.458], [-6.367, -2.662, -9.127], [-6.364, -7.69, -9.126], [-3.034, -8.338, -8.983], [-3.27, -1.978, -7.695], [-3.159, -0.008, -7.6], [-6.521, -5.037, -7.565], [-3.286, -5.241, -7.534], [-6.439, 0.089, -7.482], [-3.222, -7.2, -7.4], [-6.374, -7.084, -7.339], [-6.503, -1.886, -7.294], [-7.979, -9.793, -6.569], [-4.876, -4.55, -6.585], [-4.861, -9.817, -6.528], [-1.728, -4.562, -6.516], [-1.706, -2.59, -6.582], [-4.816, -2.561, -6.549], [-8.028, -7.798, -6.497], [-4.808, -7.847, -6.438], [-1.624, -5.201, -4.674], [-8.093, -7.188, -4.646], [-4.858, -5.185, -4.702], [-4.853, -7.165, -4.617], [-8.087, -10.433, -4.693], [-4.847, -1.964, -4.674], [-4.863, -10.467, -4.667], [-1.635, -1.985, -4.684], [-3.239, -7.831, -3.74], [-3.239, -9.811, -3.74], [-6.478, -7.831, -3.74], [-6.478, -9.811, -3.74], [-6.478, -2.605, -3.74], [-6.478, -4.585, -3.74], [-3.239, -2.605, -3.74], [-3.239, -4.585, -3.74], [-6.478, -5.218, -1.87], [-6.478, -7.198, -1.87], [-3.239, -5.218, -1.87], [-3.239, -7.198, -1.87], [-6.478, -10.444, -1.87], [-3.239, -1.973, -1.87], [-3.239, -10.444, -1.87], [-6.478, -1.973, -1.87], [-8.097, -7.831, -0.935], [-8.097, -9.811, -0.935], [-4.858, -7.831, -0.935], [-4.858, -9.811, -0.935], [-4.858, -2.605, -0.935], [-4.858, -4.585, -0.935], [-1.619, -2.605, -0.935], [-1.619, -4.585, -0.935], [-4.858, -5.218, 0.935], [-4.858, -7.198, 0.935], [-1.619, -5.218, 0.935], [-8.097, -7.198, 0.935], [-4.858, -10.444, 0.935], [-1.619, -1.973, 0.935], [-8.097, -10.444, 0.935], [-4.858, -1.973, 0.935], [-6.478, -7.831, 1.87], [-6.478, -9.811, 1.87], [-3.239, -7.831, 1.87], [-3.239, -9.811, 1.87], [-3.239, -2.605, 1.87], [-3.239, -4.585, 1.87], [-6.478, -2.605, 1.87], [-6.478, -4.585, 1.87], [-3.239, -5.218, 3.74], [-3.239, -7.198, 3.74], [-6.478, -5.218, 3.74], [-6.478, -7.198, 3.74], [-3.239, -10.444, 3.74], [-6.478, -1.973, 3.74], [-6.478, -10.444, 3.74], [-3.239, -1.973, 3.74], [-4.865, -7.868, 4.615], [-4.872, -9.838, 4.698], [-8.089, -7.826, 4.666], [-8.075, -9.804, 4.68], [-1.626, -2.611, 4.69], [-1.63, -4.599, 4.695], [-4.855, -2.594, 4.671], [-4.854, -4.568, 4.614], [-4.834, -5.249, 6.416], [-4.7, -0.062, 6.513], [-1.714, -0.058, 6.545], [-1.685, -5.202, 6.566], [-4.799, -2.026, 6.575], [-4.873, -7.232, 6.518], [-1.702, -2.039, 6.622], [-8.093, -7.206, 6.609], [-3.182, -9.883, 7.203], [-6.44, -4.5, 7.276], [-3.267, -7.976, 7.248], [-6.463, -7.831, 7.468], [-6.464, -2.528, 7.534], [-3.334, -4.808, 7.549], [-3.271, -2.776, 7.593], [-6.466, -9.797, 7.655], [-6.475, -0.313, 8.914], [-6.344, -5.319, 8.962], [-6.125, -7.229, 9.414], [-3.535, -2.936, 9.526], [-4.208, -9.256, 9.629], [-3.418, -5.065, 9.558], [-6.212, -9.476, 9.632], [-1.52, -4.844, 9.749], [-6.778, -2.295, 10.204], [-5.47, -4.814, 10.836], [-3.62, -6.749, 10.894], [-2.965, -0.555, 10.938], [-8.048, -9.003, 10.857], [-5.608, -6.791, 11.177], [-3.08, -2.501, 11.191], [-3.557, -8.761, 11.269], [-7.472, -4.597, 11.495], [-4.854, -0.332, 11.655], [-5.43, -8.506, 12.107], [-4.821, -2.263, 12.108], [-0.279, -0.148, 12.12], [-2.852, -4.281, 12.129], [-7.371, -6.426, 12.143], [-4.753, -4.145, 12.791], [-5.384, -10.41, 12.78], [-2.866, -6.23, 12.758], [-7.356, -8.277, 12.802], [-6.748, -2.036, 12.882], [-2.861, -8.158, 13.356], [-4.813, -6.062, 13.394], [-2.227, -1.878, 13.413], [-7.411, -10.244, 13.411], [-6.75, -3.975, 13.398], [-4.77, -7.931, 14.094], [-2.202, -3.772, 14.114], [-6.709, -5.863, 14.102], [-4.125, -1.7, 14.103], [-9.356, -10.037, 14.11], [-4.166, -3.615, 14.734], [-2.217, -5.699, 14.702], [-4.819, -9.874, 14.731], [-6.753, -7.792, 14.719], [-6.1, -1.51, 14.762], [-8.72, -7.617, 15.356], [-1.587, -1.341, 15.43], [-4.17, -5.529, 15.403], [-6.782, -9.735, 15.336], [-6.135, -3.46, 15.345], [-1.576, -3.25, 16.084], [-4.166, -7.429, 16.069], [-3.52, -1.159, 16.083], [-6.103, -5.338, 16.085], [-8.703, -9.517, 16.086], [-8.068, -5.184, 16.658], [-4.19, -9.352, 16.679], [-3.545, -3.09, 16.668], [-6.138, -7.274, 16.64], [-5.471, -0.998, 16.695], [-0.947, -0.809, 17.366], [-3.532, -4.991, 17.363], [-6.125, -9.17, 17.36], [-5.477, -2.9, 17.374], [-8.069, -7.078, 17.369], [-0.941, -2.714, 18.059], [-3.534, -6.896, 18.044], [-2.89, -0.626, 18.07], [-5.479, -4.791, 18.067], [-8.057, -8.976, 18.067], [-3.548, -8.822, 18.654], [-2.904, -2.546, 18.66], [-5.494, -6.73, 18.634], [-4.851, -0.458, 18.66], [-7.435, -4.638, 18.665], [-0.314, -0.283, 19.308], [-2.891, -4.448, 19.315], [-5.46, -8.618, 19.399], [-4.827, -2.336, 19.401], [-7.412, -6.514, 19.376]]}}, {"contact_face": "(110)", "contact_strains_percent": [6.9, -6.3], "area_angstrom2": 50.8, "formula": "N32O52Ti37Zn48", "electron_barrier_eV": -0.23, "hole_barrier_eV": 2.73, "interface_energy_J_per_m2": 0.13, "rough_electron_barriers_at_the_semiconductors_upper_and_lower_faces_from_the_field_in_its_middle_eV": [-0.44, -0.02], "k_mesh": [4, 4, 1], "largest_force_eV_per_angstrom": 0.074, "relaxation_settled": true, "thickest_mixed_layer_angstrom": 1.5, "contact_atoms": 69, "contact_atoms_over_3.6_angstrom_from_the_semiconductors": 30, "structure_from_the_learned_potential": {"lattice_angstrom": [[3.239, 5.226, 0.0], [-6.478, 5.226, 0.0], [-4.254, -0.315, 37.544]], "species": ["N", "Ti", "N", "Ti", "Ti", "N", "Ti", "N", "Ti", "Ti", "Ti", "N", "Ti", "N", "N", "N", "O", "N", "Ti", "Ti", "O", "Ti", "N", "Ti", "O", "O", "O", "Ti", "O", "Zn", "Zn", "Zn", "Zn", "O", "O", "O", "Zn", "Zn", "O", "O", "Zn", "O", "Zn", "Zn", "Zn", "O", "Zn", "O", "Zn", "O", "Zn", "O", "Zn", "O", "Zn", "O", "Zn", "O", "Zn", "O", "Zn", "O", "Zn", "O", "Zn", "O", "Zn", "O", "Zn", "O", "Zn", "O", "Zn", "O", "Zn", "O", "Zn", "O", "Zn", "O", "Zn", "O", "Zn", "O", "Zn", "O", "Zn", "O", "Zn", "O", "Zn", "O", "Zn", "Zn", "Zn", "O", "O", "O", "Zn", "O", "Zn", "O", "O", "Zn", "Zn", "Zn", "Zn", "O", "O", "O", "Zn", "O", "O", "O", "Zn", "Zn", "Zn", "Zn", "Zn", "O", "O", "Ti", "Ti", "N", "Ti", "Ti", "N", "O", "O", "N", "N", "N", "N", "Ti", "Ti", "Ti", "Ti", "N", "N", "Ti", "Ti", "Ti", "Ti", "N", "N", "N", "N", "N", "N", "Ti", "Ti", "Ti", "Ti", "N", "N", "N", "N", "Ti", "Ti", "Ti", "Ti", "N", "N", "N", "N", "Ti", "Ti", "Ti", "Ti"], "cartesian_positions_angstrom": [[-5.298, 5.735, -14.814], [1.182, 4.415, -14.774], [-3.68, 8.335, -14.806], [-0.449, 1.814, -14.765], [-3.676, 4.432, -14.757], [-0.433, 5.741, -14.782], [-2.059, 7.045, -14.747], [-2.065, 3.11, -14.767], [-1.239, 4.448, -13.349], [-2.872, 9.675, -13.349], [-4.495, 7.002, -13.332], [1.99, 5.736, -13.284], [0.334, 6.988, -13.262], [0.369, 3.1, -13.268], [-2.859, 5.744, -13.261], [-1.25, 8.351, -13.246], [-3.686, 8.327, -11.94], [-5.288, 5.731, -11.859], [-3.76, 4.489, -11.826], [-0.4, 1.699, -11.801], [-2.04, 3.221, -11.796], [1.281, 4.448, -11.785], [-0.419, 5.733, -11.778], [-2.082, 7.087, -11.768], [2.094, 5.608, -10.544], [0.235, 3.194, -10.47], [-2.775, 5.597, -10.444], [-1.132, 4.674, -10.424], [-1.397, 8.486, -10.41], [-5.714, 4.988, -9.851], [-0.528, 7.261, -9.076], [0.578, 2.037, -8.884], [-0.03, 5.246, -7.745], [-3.255, 3.227, -7.561], [0.029, 3.254, -7.486], [-3.24, 8.47, -7.48], [-3.2, 10.392, -7.447], [-3.264, 5.113, -7.179], [1.591, 5.825, -6.645], [-1.608, 5.824, -6.539], [-1.611, 2.577, -6.587], [-4.849, 5.893, -6.456], [-1.692, 7.812, -6.534], [-4.782, 7.901, -6.468], [-1.602, 5.208, -4.639], [-1.626, 3.223, -4.726], [-4.867, 5.21, -4.597], [-1.612, 8.462, -4.688], [1.61, 5.271, -4.708], [1.618, 3.289, -4.635], [-3.239, 2.62, -3.74], [0.0, 5.866, -3.74], [-3.239, 7.846, -3.74], [-3.239, 5.866, -3.74], [0.0, 2.62, -3.74], [0.0, 0.64, -3.74], [0.0, 5.233, -1.87], [0.0, 3.253, -1.87], [-3.239, 5.233, -1.87], [-3.239, 3.253, -1.87], [0.0, 0.008, -1.87], [-3.239, 8.479, -1.87], [-1.619, 2.62, -0.935], [1.619, 5.866, -0.935], [-1.619, 7.846, -0.935], [-1.619, 5.866, -0.935], [1.619, 2.62, -0.935], [-4.858, 5.866, -0.935], [1.619, 5.233, 0.935], [1.619, 3.253, 0.935], [-1.619, 5.233, 0.935], [-1.619, 3.253, 0.935], [-4.858, 5.233, 0.935], [-1.619, 8.479, 0.935], [0.0, 2.62, 1.87], [0.0, 0.64, 1.87], [-3.239, 2.62, 1.87], [0.0, 5.866, 1.87], [-3.239, 7.846, 1.87], [-3.239, 5.866, 1.87], [0.0, 0.008, 3.74], [-3.239, 8.479, 3.74], [0.0, 5.233, 3.74], [0.0, 3.253, 3.74], [-3.239, 5.233, 3.74], [-3.239, 3.253, 3.74], [1.627, 2.62, 4.652], [-4.861, 5.867, 4.675], [-1.617, 2.62, 4.647], [1.622, 5.868, 4.675], [-1.629, 7.838, 4.65], [-1.621, 5.859, 4.68], [-4.862, 5.197, 6.492], [1.638, 5.195, 6.494], [-1.641, 5.196, 6.509], [-1.668, 8.448, 6.564], [1.662, 3.22, 6.569], [-1.598, 3.21, 6.578], [-0.035, 7.795, 7.372], [0.004, 5.826, 7.408], [0.056, 2.546, 7.415], [-3.259, 5.84, 7.452], [0.01, 0.571, 7.491], [-3.242, 7.814, 7.566], [0.011, 5.122, 9.207], [-3.33, 5.224, 9.273], [-3.206, 10.288, 9.281], [-3.295, 3.235, 9.292], [0.124, 3.171, 9.365], [-3.259, 8.322, 9.572], [-1.609, 2.57, 9.782], [1.599, 5.891, 10.067], [-1.6, 5.805, 10.073], [-4.896, 5.677, 10.38], [-1.518, 7.764, 10.406], [-4.898, 7.698, 10.577], [-1.955, 5.188, 11.836], [1.983, 5.652, 11.89], [-5.274, 4.711, 12.078], [-0.863, 8.171, 12.322], [0.97, 2.8, 12.423], [1.804, 3.88, 13.793], [-1.472, 6.953, 13.818], [-4.683, 5.417, 13.833], [0.234, 1.504, 13.848], [-3.126, 4.129, 13.879], [-3.072, 8.04, 13.908], [0.165, 5.455, 13.906], [-1.471, 2.8, 13.931], [2.575, 5.404, 15.245], [-2.245, 5.444, 15.245], [0.961, 2.793, 15.272], [-0.641, 8.038, 15.278], [-3.878, 6.704, 15.293], [-0.654, 4.143, 15.298], [0.984, 6.712, 15.308], [-2.278, 9.362, 15.336], [-1.452, 2.81, 16.781], [0.163, 5.422, 16.783], [-1.465, 6.719, 16.76], [1.783, 4.12, 16.764], [-3.076, 4.118, 16.765], [0.164, 1.496, 16.769], [-3.08, 8.026, 16.813], [-4.691, 5.424, 16.813], [0.973, 2.805, 18.282], [-2.264, 5.42, 18.28], [2.592, 5.416, 18.28], [-0.645, 8.032, 18.281], [0.973, 6.725, 18.265], [-2.266, 9.338, 18.283], [-0.646, 4.112, 18.263], [-3.888, 6.726, 18.281], [-4.694, 5.418, 19.783], [-1.455, 2.805, 19.767], [-3.074, 8.031, 19.784], [0.165, 5.418, 19.765], [1.782, 4.111, 19.774], [-1.456, 6.724, 19.776], [0.164, 1.499, 19.774], [-3.075, 4.113, 19.775], [-0.647, 8.027, 21.266], [2.597, 5.419, 21.269], [-2.266, 5.416, 21.262], [0.976, 2.805, 21.27], [-3.886, 6.724, 21.294], [-0.644, 4.113, 21.272], [-2.263, 9.341, 21.294], [0.975, 6.722, 21.271]]}, "structure_relaxed_in_r2scan": {"lattice_angstrom": [[3.239, 5.226, 0.0], [-6.478, 5.226, 0.0], [-4.248, -0.315, 37.615]], "species": ["N", "Ti", "N", "Ti", "Ti", "N", "Ti", "N", "Ti", "Ti", "Ti", "N", "Ti", "N", "N", "N", "O", "N", "Ti", "Ti", "O", "Ti", "N", "Ti", "O", "O", "O", "Ti", "O", "Zn", "Zn", "Zn", "Zn", "O", "O", "O", "Zn", "Zn", "O", "O", "Zn", "O", "Zn", "Zn", "Zn", "O", "Zn", "O", "Zn", "O", "Zn", "O", "Zn", "O", "Zn", "O", "Zn", "O", "Zn", "O", "Zn", "O", "Zn", "O", "Zn", "O", "Zn", "O", "Zn", "O", "Zn", "O", "Zn", "O", "Zn", "O", "Zn", "O", "Zn", "O", "Zn", "O", "Zn", "O", "Zn", "O", "Zn", "O", "Zn", "O", "Zn", "O", "Zn", "Zn", "Zn", "O", "O", "O", "Zn", "O", "Zn", "O", "O", "Zn", "Zn", "Zn", "Zn", "O", "O", "O", "Zn", "O", "O", "O", "Zn", "Zn", "Zn", "Zn", "Zn", "O", "O", "Ti", "Ti", "N", "Ti", "Ti", "N", "O", "O", "N", "N", "N", "N", "Ti", "Ti", "Ti", "Ti", "N", "N", "Ti", "Ti", "Ti", "Ti", "N", "N", "N", "N", "N", "N", "Ti", "Ti", "Ti", "Ti", "N", "N", "N", "N", "Ti", "Ti", "Ti", "Ti", "N", "N", "N", "N", "Ti", "Ti", "Ti", "Ti"], "cartesian_positions_angstrom": [[-5.311, 5.738, -14.825], [1.197, 4.425, -14.765], [-3.686, 8.346, -14.833], [-0.469, 1.838, -14.774], [-3.653, 4.445, -14.781], [-0.439, 5.754, -14.804], [-2.095, 7.055, -14.742], [-2.071, 3.118, -14.792], [-1.247, 4.462, -13.324], [-2.893, 9.678, -13.346], [-4.495, 7.013, -13.336], [1.987, 5.751, -13.297], [0.326, 6.96, -13.226], [0.357, 3.129, -13.273], [-2.864, 5.744, -13.268], [-1.259, 8.348, -13.275], [-3.692, 8.339, -11.96], [-5.297, 5.731, -11.867], [-3.784, 4.493, -11.866], [-0.375, 1.706, -11.845], [-2.061, 3.229, -11.787], [1.256, 4.49, -11.772], [-0.423, 5.771, -11.765], [-2.081, 7.064, -11.764], [2.106, 5.601, -10.535], [0.229, 3.212, -10.444], [-2.798, 5.584, -10.442], [-1.175, 4.635, -10.46], [-1.424, 8.48, -10.41], [-5.712, 4.972, -9.888], [-0.544, 7.255, -9.113], [0.508, 2.028, -8.904], [-0.02, 5.262, -7.726], [-3.244, 3.238, -7.579], [0.03, 3.27, -7.476], [-3.222, 8.513, -7.424], [-3.173, 10.428, -7.497], [-3.255, 5.131, -7.241], [1.607, 5.834, -6.634], [-1.614, 5.833, -6.529], [-1.615, 2.587, -6.598], [-4.818, 5.91, -6.452], [-1.663, 7.819, -6.546], [-4.786, 7.916, -6.485], [-1.604, 5.21, -4.656], [-1.625, 3.223, -4.712], [-4.867, 5.212, -4.62], [-1.609, 8.464, -4.674], [1.612, 5.268, -4.728], [1.616, 3.29, -4.623], [-3.239, 2.62, -3.74], [0.0, 5.866, -3.74], [-3.239, 7.846, -3.74], [-3.239, 5.866, -3.74], [0.0, 2.62, -3.74], [0.0, 0.64, -3.74], [0.0, 5.233, -1.87], [0.0, 3.253, -1.87], [-3.239, 5.233, -1.87], [-3.239, 3.253, -1.87], [0.0, 0.008, -1.87], [-3.239, 8.479, -1.87], [-1.619, 2.62, -0.935], [1.619, 5.866, -0.935], [-1.619, 7.846, -0.935], [-1.619, 5.866, -0.935], [1.619, 2.62, -0.935], [-4.858, 5.866, -0.935], [1.619, 5.233, 0.935], [1.619, 3.253, 0.935], [-1.619, 5.233, 0.935], [-1.619, 3.253, 0.935], [-4.858, 5.233, 0.935], [-1.619, 8.479, 0.935], [0.0, 2.62, 1.87], [0.0, 0.64, 1.87], [-3.239, 2.62, 1.87], [0.0, 5.866, 1.87], [-3.239, 7.846, 1.87], [-3.239, 5.866, 1.87], [0.0, 0.008, 3.74], [-3.239, 8.479, 3.74], [0.0, 5.233, 3.74], [0.0, 3.253, 3.74], [-3.239, 5.233, 3.74], [-3.239, 3.253, 3.74], [1.626, 2.621, 4.67], [-4.861, 5.868, 4.662], [-1.616, 2.62, 4.664], [1.623, 5.867, 4.663], [-1.629, 7.839, 4.667], [-1.622, 5.861, 4.666], [-4.864, 5.201, 6.496], [1.639, 5.2, 6.499], [-1.638, 5.202, 6.512], [-1.669, 8.452, 6.563], [1.656, 3.224, 6.567], [-1.599, 3.217, 6.57], [-0.032, 7.803, 7.396], [0.006, 5.835, 7.39], [0.049, 2.558, 7.448], [-3.261, 5.853, 7.434], [0.01, 0.581, 7.481], [-3.246, 7.822, 7.584], [0.022, 5.141, 9.207], [-3.327, 5.233, 9.266], [-3.219, 10.312, 9.289], [-3.294, 3.246, 9.287], [0.109, 3.184, 9.367], [-3.269, 8.343, 9.57], [-1.619, 2.632, 9.914], [1.592, 5.931, 10.078], [-1.6, 5.813, 10.059], [-4.894, 5.694, 10.356], [-1.525, 7.759, 10.398], [-4.904, 7.699, 10.58], [-1.947, 5.13, 11.796], [2.045, 5.595, 11.861], [-5.212, 4.753, 12.084], [-0.927, 8.165, 12.278], [0.978, 2.82, 12.401], [1.789, 3.902, 13.839], [-1.482, 6.952, 13.826], [-4.68, 5.416, 13.856], [0.258, 1.545, 13.854], [-3.127, 4.133, 13.883], [-3.077, 8.045, 13.933], [0.18, 5.451, 13.888], [-1.476, 2.788, 13.939], [2.582, 5.419, 15.24], [-2.243, 5.441, 15.243], [0.961, 2.81, 15.303], [-0.645, 8.026, 15.287], [-3.883, 6.714, 15.285], [-0.645, 4.136, 15.286], [0.981, 6.706, 15.32], [-2.28, 9.349, 15.354], [-1.455, 2.812, 16.798], [0.159, 5.424, 16.79], [-1.479, 6.724, 16.75], [1.796, 4.118, 16.754], [-3.088, 4.107, 16.741], [0.173, 1.508, 16.742], [-3.08, 8.03, 16.834], [-4.692, 5.428, 16.825], [0.969, 2.807, 18.307], [-2.267, 5.424, 18.292], [2.589, 5.421, 18.293], [-0.647, 8.034, 18.298], [0.966, 6.731, 18.321], [-2.263, 9.342, 18.364], [-0.642, 4.124, 18.3], [-3.888, 6.727, 18.343], [-4.69, 5.438, 19.814], [-1.456, 2.814, 19.8], [-3.081, 8.036, 19.824], [0.162, 5.418, 19.793], [1.772, 4.116, 19.814], [-1.45, 6.723, 19.821], [0.161, 1.489, 19.819], [-3.084, 4.125, 19.818], [-0.648, 8.037, 21.314], [2.594, 5.431, 21.313], [-2.271, 5.423, 21.306], [0.971, 2.812, 21.315], [-3.883, 6.735, 21.289], [-0.646, 4.129, 21.27], [-2.258, 9.364, 21.262], [0.967, 6.713, 21.264]]}}], "notes_on_the_results": {"notes": ["at electron barriers under 0.37 eV the Fermi level is inside r²SCAN's own conduction band, whose electrons may hold the barrier up", "a negative interface energy may mean that the two crystals gain by reacting, or may come from where a free chemical potential was put in its range. The barrier is that of the arrangements found, and another search could give a different one", "the search could add or remove atoms at the chemical potentials given, as if from a reservoir, and the interface energy includes what that gained; had the two crystals been their only source, with pure elements left over, the same cells would give 2.23 J/m², or less if those elements reacted in turn"]}, "run_times": ["structure search with the learned potential PET-MAD, 2 runs (169 to 218 atoms): 1,198 to 1,425 s each on 16 vCPUs (AMD EPYC).", "r²SCAN relaxation in our DFT code, 2 runs (169 to 218 atoms): 186 to 568 s each on 16 vCPUs (AMD EPYC).", "r²SCAN single point in our DFT code (218 atoms): 1,061 s on 16 vCPUs (AMD EPYC).", "r²SCAN single point in our DFT code (169 atoms): 397 s on 16 vCPUs (Intel Xeon)."]}